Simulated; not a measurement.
{"formula": "Y4Rh9Ge5", "space_group": "R-3m", "property": "surface energy and work function", "of": {"face": "(0 0 0 1)", "termination": "half a plane of Ge, with Y at 0.65 Å beneath it as cut"}, "method": {"name": "r²SCAN on a slab", "program": "dft", "known_error": "In our r²SCAN tests, work functions were 0.2 eV too low on average and up to 0.7 (37 faces of 16 crystals), and five elements' mean surface energies within 21% of measurement; compounds' are untested."}, "notes": ["The surface stress is rough: in our test on one face of a metal, it went from 0.8 to 1.9 N/m with the mesh and the thickness.", "The cut leaves half of one plane on each side, and a face that ends in a whole plane can have very different values.", "The cut breaks 22.6 Y–Rh (3.07 Å), 11.3 Rh–Ge (2.54 Å), 11.3 Y–Ge (3.26 Å) and 11.3 Y–Y (3.45 Å) bonds per nm², for the two new faces together.", "The slab is bare and stoichiometric. A learned potential (PET-OMat) chose its cut and starting positions, from which r²SCAN relaxed it. A reconstruction may have been missed, and no other thickness was tried."], "values": {"surface_energy_J_per_m2": 1.71, "work_function_eV": 3.1, "tensile_surface_stress_averaged_over_directions_N_per_m": 2.6, "outer_atoms_move_out_from_slab_middle_A": {"Ge": -0.12}}, "structure": {"cell": {"a": 5.537, "c": 34.576}, "sites": [["Y", "6c", 0, 0, 0.3522], ["Y", "6c", 0, 0, 0.4497], ["Rh", "9d", 0.5, 0, 0.5], ["Rh", "18h", 0.1655, 0.8345, 0.7236], ["Ge", "3a", 0, 0, 0], ["Ge", "6c", 0, 0, 0.1112], ["Ge", "6c", 0, 0, 0.222]], "relaxed_in": "r²SCAN", "starting_structure": "a calculated one from the Materials Cloud three-dimensional crystals database, as copied in the data set Massive Atomic Diversity", "slab": {"atoms": 36, "thickness_A": 11.5, "surface_cell": {"a": 5.54, "b": 9.59, "gamma": 90.0}}}, "ground_state": {"method": "r²SCAN", "program": "dft", "energy_above_hull_meV_per_atom": 13, "magnetic_order": "none"}, "notes_on_the_results": {"notes": ["Another cut of this face gives 1.74 J/m², as the mean of its two sides."]}, "run_times": {"this_property": ["The learned potential PET-OMat, first guess at the structure, which DFT may not use (18 atoms): 8 s on 4 vCPUs (AMD EPYC).", "The learned potential PET-OMat, screening and relaxations of candidate slabs, 5 runs: from 74 s (at most 112 atoms, 1 face) to 7.8 min (at most 112 atoms, 13 faces) on 16 vCPUs (AMD EPYC), summing to 19 min.", "r²SCAN relaxation in a fixed cell, 7 runs (cell with vacuum): from 15 s (18 atoms, 49 k-points, 4 steps) to 15 min (108 atoms, 16 k-points, 10 steps) on 16 vCPUs (AMD EPYC), summing to 39 min.", "r²SCAN single point, 13 runs: from 13 s (18 atoms, 100 k-points, cell with vacuum) to 8.1 min (108 atoms, 25 k-points, cell with vacuum) on 16 vCPUs (AMD EPYC), summing to 39 min.", "Together these used 26 vCPU-hours.", "These runs were for 7 cuts of its faces together."]}}